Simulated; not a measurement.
{"formula": "Cu2CdSiSe3S", "space_group": "Cm", "property": "point defect", "of": {"defect": "Li on Cd's site"}, "method": {"name": "r²SCAN supercell at one k-point, searched from several starting structures in PBEsol, corrected for its size, and set against HSE06's band edges", "program": "VASP 6.6.1, with our DFT code for the band edges and the permittivity, and pydefect 0.10.1 for the correction", "known_error": "Twenty-four acceptors' levels were 0.26 eV from measured ones on average, and mostly too deep; formation energies were 0.5 eV off for Schottky and Frenkel pairs, nearly all in halides, and a like calculation of neutral oxygen vacancies was 0.8 eV off."}, "notes": ["Charges from +1 to −1 were calculated, in a supercell of 48 atoms whose images lie 10.4 Å apart. There, at one mean-value k-point, away from Γ, VASP relaxed eight defect structures with PBEsol, and then, with r²SCAN, the best at each charge that the defect held. A relaxation stops, often at its first step in the second functional, once it is predicted to gain under 4 meV more in the first or 8 meV in the second, and that gain is counted. One that runs out of steps may have up to 50 meV left. The size correction (after Kumagai and Oba) uses a static permittivity of 10.1 to 11.2 by axis.", "Only the nearest neighbours are listed, so longer bonds may be left out.", "The remaining notes are on the crystal's structure and ground state.", "r²SCAN puts Cu's and Ag's filled d levels too high, so such a compound's gap is typically 0.6 to 1.1 eV too narrow, and can close."], "structure": {"cell": {"a": 7.996, "b": 8.022, "c": 6.658, "beta": 126.3}, "sites": [["Cu", "4b", 0, 0.2357, 0], ["Cd", "2a", 0.4883, 0, 0.4791], ["Si", "2a", 0.9994, 0, 0.4806], ["Se", "2a", 0.6423, 0, 0.2172], ["Se", "4b", 0.1274, 0.2235, 0.7484], ["S", "2a", 0.0897, 0, 0.2321]], "relaxed_in": "r²SCAN", "starting_structure": "a calculated one from the Open Quantum Materials Database"}, "values": {"host_band_gap_eV": 1.67, "stable_charges": [0, -1], "transition_levels": [{"charges": "0/-1", "above_valence_band_eV": 0.08, "below_conduction_band_eV": 1.6, "kind": "shallow acceptor"}], "formation_energy_with_fermi_level_at_valence_band_top_eV": {"0": 0.76, "-1": 0.84}, "formation_energy_with_fermi_level_in_mid_gap_eV": 0.0, "growth_for_these_energies": {"favours_the_defect": "most", "chemical_potentials_from_elements_at_0_K_eV": {"Li": -2.01, "Cd": -0.9}, "in_equilibrium_with": ["the phases into which the crystal would decompose, in its place", "solid CdSe from the Materials Project", "solid Cu₄Si from our own calculations", "solid Cd₄SiSe₆ from the Materials Project", "solid Cu₂CdSiSe₄ from the Materials Project", "solid Li₂CdSiSe₄ from Alexandria"]}}, "ground_state": {"method": "r²SCAN", "program": "our DFT code", "energy_above_hull_meV_per_atom": 7, "magnetic_order": "none"}, "notes_on_the_results": {"notes": ["Aligned by the mean electrostatic potential, HSE06's valence-band top lies 0.62 eV below r²SCAN's, and its conduction-band bottom 0.14 eV above r²SCAN's, whose gap is 0.92 eV with the supercell's settings. Unless it is said below, a deep level stays put while those edges move, so its depth changes by that edge's shift.", "The level (0/−1) is shallow: no deeper state of its hole was found by a search that began in PBEsol, and a hydrogen-like model with a calculated band mass of 0.66 free-electron masses binds it by roughly 0.078 eV.", "At a charge of −1, it has 1 S at 2.48 Å and 3 Se at 2.58 Å, where Cd had 1 S at 2.58 Å and 3 Se at 2.65 Å.", "These energies put the crystal 7 meV per atom above its competing phases of other formulas, which is within the functional's error, so it is taken as level with them, which narrows the chemical potentials' range or fixes them.", "With the Fermi level less than 0.83 eV below the conduction-band bottom its energy is below zero, so it would form until it had pushed the Fermi level back."]}, "run_times": {"this_property": ["Our DFT code, r²SCAN single point (8 atoms, 60 k-points): 9 s on 4 vCPUs (AMD EPYC).", "Our DFT code, HSE06 single point with band energies (8 atoms, 100 k-points, bands at 2 k-points): 2.0 min on 16 vCPUs (Intel Xeon).", "Our DFT code, r²SCAN single point with band energies (8 atoms, 5×5×5 k-mesh, bands at 4 k-points): 28 s on 4 vCPUs (Intel Xeon).", "Our DFT code, r²SCAN DFPT Γ-point phonons, permittivity and Born charges with their ground state (8 atoms, 128 k-points, 432-point k-mesh for the density and further k-points of its own for the field's response): 2.2 min on 16 vCPUs (AMD EPYC).", "pydefect, finite-size charge corrections, 7 runs: 3 to 4 s each on 4 vCPUs (Intel Xeon), summing to 25 s.", "Its runs, timed or not, include those on the perfect crystal, and any on an element, but not those behind its hull of competing phases."]}}